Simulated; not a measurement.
{"formula": "MgSc4S5", "space_group": "I4/m", "property": "Bader charges", "method": {"name": "r²SCAN, with Bader's analysis of the density", "program": "our DFT code", "known_error": "In our tests on over 100 crystals, our DFT code's and VASP's mean charges of an element differed by 0.01 e in the median, and by about 0.3 e at most, in perchlorates, where our DFT code's match a calculation with all the electrons."}, "notes": ["A Bader charge is not an oxidation state: in a salt it's usually smaller, and in an alloy it also counts how the atoms share the space.", "Our own script averages the atoms' charges, and gives any maximum of the density on a bond between two like atoms of a non-metal or metalloid to those atoms.", "Electrons between the atoms, as in an electride, count as an atom's unless the density has a maximum there."], "values": {"mean_charges_e": {"Mg": 1.71, "Sc": 1.63, "S": -1.65}, "mean_basin_volumes_Å3": {"Mg": 5.4, "Sc": 10.8, "S": 25.6}}, "structure": {"cell": {"a": 8.239, "c": 5.208}, "sites": [["Mg", "2a", 0, 0, 0], ["Sc", "8h", 0.198, 0.3992, 0], ["S", "2b", 0, 0, 0.5], ["S", "8h", 0.097, 0.7058, 0]], "relaxed_in": "r²SCAN", "starting_structure": "a calculated one from the Alexandria database"}, "ground_state": {"method": "r²SCAN", "program": "our DFT code", "energy_above_hull_meV_per_atom": 49, "magnetic_order": "none"}, "run_times": {"this_property": ["Our DFT code, r²SCAN single point with Bader charges (10 atoms, 500 k-points): 13 s on 4 vCPUs (AMD EPYC)."]}}